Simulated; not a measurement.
{"formula": "Sr2CrNpS6", "space_group": "P2_1/c", "property": "Bader charges", "method": {"name": "r²SCAN, with Bader's analysis of the density", "program": "our DFT code", "known_error": "In our tests on over 100 crystals, our DFT code's and VASP's mean charges of an element differed by 0.01 e in the median, and by about 0.3 e at most, in perchlorates, where our DFT code's match a calculation with all the electrons."}, "notes": ["A Bader charge is not an oxidation state: in a salt it's usually smaller, and in an alloy it also counts how the atoms share the space.", "Our own script averages the atoms' charges, and gives any maximum of the density on a bond between two like atoms of a non-metal or metalloid to those atoms.", "The values leave out spin–orbit coupling.", "The remaining notes are on the crystal's structure and ground state.", "A partly filled 5f shell has several states in r²SCAN, and a calculation can end in one that is up to 0.1 eV per atom above the lowest, with another gap and another ranking of the magnetic orders.", "The ground state's moments on neptunium are the spins alone, without the orbital moments that spin–orbit coupling brings. The real moments on neptunium, and their order, may be quite different, or they may vanish.", "r²SCAN puts the filled 5f levels of neptunium too high and the empty ones too low, so the real gap may be much wider than r²SCAN's.", "r²SCAN can choose the wrong magnetic order, or give one to a crystal that really has none."], "structure": {"cell": {"a": 6.726, "b": 7.047, "c": 11.696, "beta": 124.19}, "sites": [["Sr", "4e", 0.2239, 0.0733, 0.7465], ["Cr", "2a", 0, 0, 0], ["Np", "2d", 0.5, 0, 0.5], ["S", "4e", 0.1434, 0.2092, 0.4557], ["S", "4e", 0.2471, 0.6926, 0.4543], ["S", "4e", 0.3291, 0.0126, 0.2401]], "relaxed_in": "r²SCAN", "starting_structure": "a calculated one from the Alexandria database"}, "values": {"mean_charges_e": {"Sr": 1.57, "Cr": 1.44, "Np": 2.0, "S": -1.09}, "mean_basin_volumes_Å3": {"Sr": 18.7, "Cr": 9.8, "Np": 17.9, "S": 27.4}}, "ground_state": {"method": "r²SCAN", "program": "our DFT code", "energy_above_hull_meV_per_atom": 73, "magnetic_order": "ferromagnetic"}, "run_times": {"this_property": ["Our DFT code, r²SCAN single point with Bader charges (20 atoms, 100 k-points, spin-polarised): 1.8 min on 16 vCPUs (Intel Xeon)."]}}